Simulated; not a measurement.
{"formula": "HfTiZn6", "space_group": "P4/mmm", "property": "orbital make-up of the electronic states", "method": {"name": "r²SCAN, with Löwdin's projections of the states", "program": "our DFT code", "known_error": "In our tests on 61 crystals, our DFT code and VASP agreed within 0.05 eV on a centre and 1 point on a share nine times in ten, but another choice of orbitals often changes a share by 10 to 60% of itself, and typically moves a centre by 0.1 eV, or by 0.3 for an early metal's d and 0.7 for a metal's p."}, "notes": ["Our DFT code projects the states on free atoms' orbitals, made orthogonal by Löwdin's method, and our own script averages over energy, so counts and shares are approximate.", "A shell's centre is the mean energy of the middle 80% of its filled states, over all its element's atoms, and its marks are the means around their 10% and 90% points. Its count includes its share of the bonds, so a formally empty shell has one too.", "In our tests against measurement (in arXiv:1505.05245 and arXiv:2007.11150), r²SCAN put the d states of Zn and Cd 1.6 to 3.2 eV too high.", "Energies are from the Fermi level, and states are counted down to −17 eV. A shell may have gaps between its marks, so its centre is a mean and needn't be a level. Weight in a distant band can pull a mark far out, and the centre too.", "Densities of states are of both spins, and are converged to about 5%, except beside narrow peaks and in dips. Those at the Fermi level are averaged over about 0.1 eV, so beside a steep edge they take in its tail.", "The rest of the states lies in shells that aren't named, such as most elements' outer s, or in no orbital, as between the atoms. Most metals' empty p shells aren't projected on, so their neighbours' counts and shares take in part of that weight.", "These states are calculated without spin–orbit coupling, which would split Hf 5d.", "The remaining notes are on the crystal's structure and ground state.", "r²SCAN can give a metal moments that are too large, or that the real one lacks, and can choose the wrong order."], "values": {"filled_shells": {"Hf 5d": {"electrons_per_atom": 4.1, "centre_eV": -1.9, "lower_mark_eV": -6.2, "upper_mark_eV": -0.3}, "Ti 3d": {"electrons_per_atom": 3.4, "centre_eV": -1.29, "lower_mark_eV": -4.8, "upper_mark_eV": -0.3}, "Zn 3d": {"electrons_per_atom": 9.9, "centre_eV": -7.28, "lower_mark_eV": -7.8, "upper_mark_eV": -6.8}}, "states_at_the_fermi_level_per_eV_per_atom": 0.58, "mean_states_per_eV_per_atom_in_ranges_from_the_fermi_level": {"−1.5 to 0 eV": 0.59, "−0.3 to 0 eV": 0.41, "0 to 0.3 eV": 0.61, "0 to 1.5 eV": 0.36}, "shares_at_the_fermi_level_percent": {"Ti 3d": 37, "Hf 5d": 33, "Zn 3d": 2, "the rest": 28}, "states_at_the_fermi_level_per_eV_per_atom_of_its_element": {"Hf 5d": 1.53, "Ti 3d": 1.72, "Zn 3d": 0.015}}, "structure": {"cell": {"a": 3.959, "c": 7.809}, "sites": [["Hf", "1a", 0, 0, 0], ["Ti", "1b", 0, 0, 0.5], ["Zn", "1c", 0.5, 0.5, 0], ["Zn", "1d", 0.5, 0.5, 0.5], ["Zn", "4i", 0, 0.5, 0.2587]], "relaxed_in": "r²SCAN", "starting_structure": "a calculated one from the Alexandria database"}, "ground_state": {"method": "r²SCAN", "program": "our DFT code", "energy_above_hull_meV_per_atom": 27, "magnetic_order": "antiferromagnetic"}, "notes_on_the_results": {"notes": ["Within 1.5 eV of the Fermi level the density of states, per eV and atom and averaged over about 0.1 eV, is highest (0.86) at −0.60 eV. It stays above half of that from −1.58 to −0.28 eV, which reaches beyond those 1.5 eV. Within 1.5 eV of the Fermi level it is lowest (0.25) at the upper end of that range."]}, "run_times": {"this_property": ["Our DFT code, r²SCAN single point with density of states (16 atoms, 245 k-points, 1,296-point k-mesh for the density of states, spin-polarised): 78 s on 16 vCPUs (AMD EPYC)."]}}